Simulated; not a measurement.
{"formula": "Sc3Ni8In", "space_group": "R3m", "property": "orbital make-up of the electronic states", "method": {"name": "r²SCAN, with Löwdin's projections of the states", "program": "our DFT code", "known_error": "In our tests on 61 crystals, our DFT code and VASP agreed within 0.05 eV on a centre and 1 point on a share nine times in ten, but another choice of orbitals often changes a share by 10 to 60% of itself, and typically moves a centre by 0.1 eV, or by 0.3 for an early metal's d and 0.7 for a metal's p."}, "notes": ["Our DFT code projects the states on free atoms' orbitals, made orthogonal by Löwdin's method, and our own script averages over energy, so counts and shares are approximate.", "A shell's centre is the mean energy of the middle 80% of its filled states, over all its element's atoms, and its marks are the means around their 10% and 90% points. Its count includes its share of the bonds, so a formally empty shell has one too.", "Energies are from the Fermi level, and states are counted down to −12 eV, or −17 for Sc 3d, In 5s and In 5p. A shell may have gaps between its marks, so its centre is a mean and needn't be a level. Weight in a distant band can pull a mark far out, and the centre too.", "Densities of states are of both spins, and are converged to about 5%, except beside narrow peaks and in dips. Those at the Fermi level are averaged over about 0.1 eV, so beside a steep edge they take in its tail.", "The rest of the states lies in shells that aren't named, such as most elements' outer s, or in no orbital, as between the atoms. Most metals' empty p shells aren't projected on, so their neighbours' counts and shares take in part of that weight.", "The d shell of Sc is wide enough to take in part of the neighbours' states, so its weight in the filled states and at the Fermi level can be too high.", "These states are calculated without spin–orbit coupling, which would split In 5p."], "values": {"filled_shells": {"Sc 3d": {"electrons_per_atom": 2.0, "centre_eV": -2.41, "lower_mark_eV": -4.6, "upper_mark_eV": -0.5}, "Ni 3d": {"electrons_per_atom": 8.9, "centre_eV": -2.04, "lower_mark_eV": -3.5, "upper_mark_eV": -0.7}, "In 5s": {"electrons_per_atom": 1.3, "centre_eV": -6.73, "lower_mark_eV": -8.6, "upper_mark_eV": -2.0}, "In 5p": {"electrons_per_atom": 2.5, "centre_eV": -3.84, "lower_mark_eV": -6.2, "upper_mark_eV": -1.3}}, "states_at_the_fermi_level_per_eV_per_atom": 0.81, "mean_states_per_eV_per_atom_in_ranges_from_the_fermi_level": {"−1.5 to 0 eV": 1.56, "−0.3 to 0 eV": 0.86, "0 to 0.3 eV": 0.74, "0 to 1.5 eV": 0.79}, "shares_at_the_fermi_level_percent": {"Ni 3d": 61, "Sc 3d": 17, "In 5p": 6, "In 5s": 1, "the rest": 16}, "states_at_the_fermi_level_per_eV_per_atom_of_its_element": {"Sc 3d": 0.53, "Ni 3d": 0.74, "In 5s": 0.061, "In 5p": 0.56}}, "structure": {"cell": {"a": 4.836, "c": 23.757}, "sites": [["Sc", "3a", 0, 0, 0], ["Sc", "3a", 0, 0, 0.1263], ["Sc", "3a", 0, 0, 0.5049], ["Ni", "3a", 0, 0, 0.3145], ["Ni", "3a", 0, 0, 0.8142], ["Ni", "9b", 0.1665, 0.8335, 0.3988], ["Ni", "9b", 0.1675, 0.8325, 0.8971], ["In", "3a", 0, 0, 0.6284]], "relaxed_in": "r²SCAN", "starting_structure": "a calculated one from the Alexandria database"}, "ground_state": {"method": "r²SCAN", "program": "our DFT code", "energy_above_hull_meV_per_atom": 0, "magnetic_order": "none"}, "notes_on_the_results": {"notes": ["Within 1.5 eV of the Fermi level the density of states, per eV and atom and averaged over about 0.1 eV, is highest (3.10) at −1.15 eV. It stays above half of that from −1.38 to −0.73 eV. Within 1.5 eV of the Fermi level it is lowest (0.39) at +0.65 eV."]}, "run_times": {"this_property": ["Our DFT code, r²SCAN single point with density of states (12 atoms, 9×9×9 k-mesh, 16×16×16 k-mesh for the density of states): 86 s on 16 vCPUs (AMD EPYC)."]}}